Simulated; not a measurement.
{"formula": "Ti4Co3Rh", "space_group": "R-3m", "property": "magnetocrystalline anisotropy and orbital moments", "method": {"name": "r²SCAN with spin–orbit coupling, in the projected form, by second variation, summed by tetrahedra", "program": "dft", "known_error": "On 20 ferromagnetic metals in our tests, given their measured structures and orders, it had the measured easy direction for 16 and the anisotropy constant within a factor of two for 10, but another order can reverse its sign. r²SCAN has no unique form for spins that can tilt. On 60 random magnets with small cells, in the DFT code but with smearing, older PAW data and coarser k-meshes, the spin–orbit part in its multicollinear form, which we trust less, differed from the projected form's by a median of 21%, and had the other sign for 6. In the projected form, second variation came within 10% of self-consistent runs for 56 of the 58 of those that had both."}, "notes": ["The anisotropy is for 0 K, and includes the dipolar energy. We haven't tested the orbital moments against measurements.", "An element's sites are numbered as they come in the structure.", "The remaining notes are on the crystal's structure and ground state.", "r²SCAN puts the magnetic metals Cr, Fe and Co too low in energy beside many of their compounds, so one that has been made can seem unstable, most of all where that element is among its competing phases.", "r²SCAN can give a metal moments that are too large, or that the real one lacks, and can choose the wrong order."], "caution": "Some of these results are doubtful; see the notes after them.", "structure": {"cell": {"a": 4.266, "c": 20.938}, "sites": [["Ti", "6c", 0, 0, 0.1226], ["Ti", "6c", 0, 0, 0.3725], ["Co", "3a", 0, 0, 0], ["Co", "6c", 0, 0, 0.2502], ["Rh", "3b", 0, 0, 0.5]], "relaxed_in": "r²SCAN", "starting_structure": "a calculated one from the Alexandria database"}, "values": {"anisotropy_constant_MJ_per_m3": 0.0089, "anisotropy_energy_meV_per_magnetic_atom": 0.002, "easy_axis": "c", "direction_is_clear_of_the_k_point_error": false, "spin_magnetisation_T": 0.36, "orbital_moments_μB": {"spins along c": {"Ti1": -0.012, "Ti2": -0.011, "Co1": 0.044, "Co2": 0.044, "Rh": 0.013}, "spins along a": {"Ti1": -0.01, "Ti2": -0.012, "Co1": 0.045, "Co2": 0.044, "Rh": 0.013}}}, "ground_state": {"method": "r²SCAN", "program": "dft", "energy_above_hull_meV_per_atom": 3, "magnetic_order": "ferromagnetic"}, "notes_on_the_results": {"notes": ["Spin–orbit coupling is added to the collinear state by second variation. In r²SCAN the spin moments within atomic spheres are Ti1 −0.10, Ti2 −0.18, Co1 1.50, Co2 1.48, Rh 0.25 μB.", "The easy axis comes out as c. Spins at right angles to it, along a, cost 0.0020 meV per magnetic atom more, so K = 0.0089 MJ/m³, to within about 0.0208 from the k-points and how they are summed. K is too near its error, so which direction is easier isn't settled.", "In meV per magnetic atom, the energy along a less that along c is made of +0.0022 from spin–orbit coupling in second variation with smearing, +0.0001 from removing the smearing and −0.0003 from the dipolar fields between the atoms (without a sample's shape). Half the change in each element's spin–orbit energy is Ti −0.0025, Co −0.0070, Rh +0.0114. That splits what two elements cause together equally between them, and would add up to the first part if second order were exact.", "Orbital moments are means over a site's atoms, projected on orthogonalised (Löwdin) atomic orbitals, in second variation, and positive where parallel to the atom's spin.", "The anisotropy field 2|K|/M would be 0.062 T and the hardness 0.29, but no field, magnetic hardness or energy product is given as a value, since K's sign isn't settled.", "The elements' parts nearly cancel, so second variation may be far off a self-consistent result.", "The dipolar part is summed over the spin density of the run without spin–orbit coupling. It leaves out each atom's field on itself, taking an atom to be all the points that lie nearest to it. With touching spheres as the atoms, it would be −0.0002 meV per magnetic atom, in place of −0.0003.", "In its projected form, r²SCAN sees the spin density only along the direction that is being tested, so a tilt of the spins away from that direction has no exchange field.", "The finest k-mesh has 3,136 points. The directions' energies are summed on it by tetrahedra, which have no smearing but converge more slowly with the k-mesh. The density, the spin and orbital moments and the elements' shares have a Gaussian smearing of 0.1 eV. The PAW data and the cutoff, of 561 eV, are the defaults of the DFT code."]}, "run_times": {"this_property": ["r²SCAN single point (8 atoms, 392 k-points, spin-polarised): 20 s on 4 vCPUs (Intel Xeon).", "NumPy and SciPy, dipolar sum over the spin density: 6 s on 4 vCPUs (Intel Xeon).", "r²SCAN single point with force-theorem magnetic anisotropy, continued from the converged state, 2 runs (8 atoms, 392 k-points, spin-polarised): 67 s and 3.8 min (3,136-point k-mesh for the non-self-consistent bands) on 4 vCPUs (Intel Xeon).", "Together these used 21 vCPU-minutes."]}}